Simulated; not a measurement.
{"formula": "Ti2VIr3", "space_group": "Pmmm", "property": "plasma frequency and Fermi velocity", "method": {"name": "r²SCAN", "program": "The DFT code and BoltzTraP2 26.3.1", "known_error": "In our tests on 28 metals, its plasma frequencies missed the measured ones by 13% in the median and were mostly too high, most of all in the magnets Fe and FeSn, at 1.7 and 2.6 times the measured."}, "notes": ["BoltzTraP2 interpolated the bands from 3647 irreducible k-points. The sums over the Fermi surface are at 300 K, without spin–orbit coupling. The plasma frequency is Drude's, unscreened. All electrons are taken to have one mean free path λ, which isn't calculated. Correlations that make electrons heavier are left out.", "These are the figures of the magnetic order that is given, and can change much with that order.", "The remaining notes are on the crystal's structure and ground state.", "r²SCAN can give a metal moments that are too large, or that the real one lacks, and can choose the wrong order."], "caution": "The crystal's structure or ground state is in some doubt; see the notes after the results.", "values": {"plasma_frequency_eV": 3.6, "rms_fermi_velocity_1e5_m_per_s": 2.99, "resistivity_times_mean_free_path_1e-16_ohm_m2": 12.4, "lowest_plasma_frequency_eV": 2.66, "highest_plasma_frequency_eV": 4.17, "resistivity_times_mean_free_path_along_best_axis_1e-16_ohm_m2": 9.55, "resistivity_times_mean_free_path_along_worst_axis_1e-16_ohm_m2": 21.4, "spin_polarisation_of_current_percent": -8}, "structure": {"cell": {"a": 2.875, "b": 5.772, "c": 10.493}, "sites": [["Ti", "4u", 0, 0.243, 0.3314], ["V", "2m", 0, 0.2735, 0], ["Ir", "1d", 0.5, 0, 0.5], ["Ir", "1h", 0.5, 0.5, 0.5], ["Ir", "2s", 0.5, 0, 0.1475], ["Ir", "2t", 0.5, 0.5, 0.1712]], "relaxed_in": "r²SCAN", "starting_structure": "a calculated one from the Alexandria database"}, "ground_state": {"method": "r²SCAN", "program": "dft", "energy_above_hull_meV_per_atom": 70, "magnetic_order": "ferromagnetic", "kind_of_order_is_decided_in_this_method": false}, "notes_on_the_results": {"notes": ["The plasma frequency is 4.17 eV along a, 3.81 along b and 2.66 along c, with a root mean square of 3.60.", "The resistivity times λ is 9.55 × 10⁻¹⁶ Ω m² along a, 11.0 along b and 21.4 along c, with a harmonic mean of 12.4.", "The mean plasma frequency is 2.45 eV for the majority spin and 2.65 eV for the minority spin, which add in squares. In these sums the two spins have 0.40 and 0.41 states per eV and atom, with root-mean-square velocities of 2.90 and 3.07 × 10⁵ m/s. With one relaxation time, the current's spin polarisation is 8%, in favour of the minority spin.", "The remaining notes are on the crystal's structure and ground state.", "The crystal's relaxation began in space group P4/mmm with 6 atoms in the primitive cell, and didn't keep that symmetry.", "The magnetic order is undecided, since an order that lay near or below parallel spins in rougher runs has no final run on this structure."]}, "run_times": {"this_property": ["r²SCAN single point with band energies, 21 runs (12 atoms, 546 k-points, spin-polarised): from 26 s (bands at 90 k-points) to 77 s (bands at 320 k-points) on 16 vCPUs (AMD EPYC), summing to 15 min.", "BoltzTraP2, band interpolation and Boltzmann transport, 4 runs (12 atoms, 28 bands): from 6 s (90 irreducible k-points) to 20 s (1,360 irreducible k-points) on 4 vCPUs (AMD EPYC), summing to 43 s.", "BoltzTraP2, band interpolation and Boltzmann transport (12 atoms, 28 bands, 3,647 irreducible k-points): 50 s on 32 vCPUs (AMD EPYC).", "Together these used 4.6 vCPU-hours."]}}